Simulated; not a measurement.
{"formula": "VW3Cr4", "space_group": "P4/mmm", "property": "relaxed structure and formation energy", "method": {"name": "r²SCAN", "program": "dft", "known_error": "On magnetic metals in our tests, it missed measured formation enthalpies by 0.08 eV per atom and volumes by 2% on average. Its competing phases and elements may have used any of our builds. Put on one zero, their energies agreed within 0.13 meV per atom in nine of ten, but about one magnetic run in fifty ended in another state."}, "notes": ["A learned potential took the relaxation's first steps, and DFT finished it. No distortion of lower symmetry was looked for, except any that an order of spins or orbitals brings, so the crystal may be unstable against one.", "The values with spin–orbit coupling rest on a further run, with no atom moved and the spins started along c. All the others leave it out.", "The hull is built from a list of measured and predicted phases of these elements, in the same method. Most of those were relaxed by a learned potential and then loosely by DFT, which in a few left the potential's cell as it was.", "In our tests the cohesive energies of 22 transition metals missed by 0.4 eV per atom on average, and a compound carries its elements' errors in proportion.", "The states at the Fermi level are averaged over about 0.1 eV.", "A label such as W1 counts that element's sites, in the structure's order.", "The formation energy is relative to bcc V, bcc W and antiferromagnetic bcc Cr.", "Our list of phases has no other structure of this formula, so none was compared.", "r²SCAN puts the magnetic metals Cr, Fe and Co too low in energy beside many of their compounds, so one that has been made can seem unstable, most of all where that element is among its competing phases. In our tests, the formation energies of CoSb, Co₂P, Zr₂Co, HfCo₂, FeGe, FeSi and Cr₃Si lay about 0.1 to 0.2 eV per atom above measured ones, but those of Pt's alloys with Cr or Fe (CrPt₃, FePt, FePt₃ and Fe₃Pt) lay about as far below.", "r²SCAN can give a metal moments that are too large, or that the real one lacks, and can choose the wrong order."], "structure": {"cell": {"a": 2.998, "c": 11.954}, "sites": [["V", "1a", 0, 0, 0], ["W", "1b", 0, 0, 0.5], ["W", "2g", 0, 0, 0.2473], ["Cr", "2h", 0.5, 0.5, 0.1217], ["Cr", "2h", 0.5, 0.5, 0.374]], "relaxed_in": "r²SCAN", "before_relaxation": {"source": "a calculated one from the Alexandria database", "space_group": "P4/mmm", "cell": {"a": 3.007, "c": 12.003}, "sites": [["V", "1a", 0, 0, 0], ["W", "1b", 0, 0, 0.5], ["W", "2g", 0, 0, 0.2456], ["Cr", "2h", 0.5, 0.5, 0.1205], ["Cr", "2h", 0.5, 0.5, 0.3737]]}}, "values": {"formation_energy_eV_per_atom": 0.098, "energy_above_hull_meV_per_atom": 143, "cohesive_energy_eV_per_atom": 5.22, "band_gap_eV": 0.0, "states_at_fermi_level_per_eV_per_atom": 0.33, "unenhanced_sommerfeld_coefficient_mJ_per_K2_per_mol_of_atoms": 0.77, "density_g_per_cm3": 12.52, "volume_Å3_per_atom": 13.43, "magnetic_order": "ferrimagnetic", "kind_of_order_is_decided_in_this_method": true, "net_moment_μB_per_formula_unit": 0.92, "formation_energy_with_spin_orbit_eV_per_atom": 0.104, "band_gap_with_spin_orbit_eV": 0.0, "states_at_fermi_level_with_spin_orbit_per_eV_per_atom": 0.34, "dimensions_of_bonding": 3, "is_polar": false, "nearest_neighbours_Å": {"V–Cr": 2.57, "W–Cr": 2.6}, "neighbours": {"V": "8 Cr at 2.57 Å, 2 W at 2.96 Å and 4 V at 3.00 Å", "W1": "8 Cr at 2.60 Å and 6 W (4 at 3.00 and 2 at 3.02 Å)", "W2": "8 Cr (4 at 2.60 and 4 at 2.61 Å), 1 V at 2.96 Å and 5 W (4 at 3.00 and 1 at 3.02 Å)", "Cr1": "4 V at 2.57 Å, 4 W at 2.60 Å and 6 Cr (1 at 2.91, 4 at 3.00 and 1 at 3.02 Å)", "Cr2": "8 W (4 at 2.60 and 4 at 2.61 Å) and 6 Cr (4 at 3.00, 1 at 3.01 and 1 at 3.02 Å)"}, "lowest_mixture_of_other_formulas": [{"formula": "VW3", "space_group": "Fm-3m", "share_of_atoms": 0.5, "formation_energy_eV_per_atom": -0.092, "structure_is_from": "the Materials Project"}, {"formula": "Cr", "share_of_atoms": 0.5}], "energy_above_that_mixture_meV_per_atom": 143}, "run_times": {"relaxation_and_ground_state": ["The learned potential PET-OMat, first guess at the structure, which DFT may not use (8 atoms): 8 s on 4 vCPUs (AMD EPYC).", "r²SCAN single point, 6 runs (spin-polarised): from 33 s (8 atoms, 98 k-points) to 91 s (16 atoms, 144 k-points, light settings) on 4 vCPUs (AMD EPYC), summing to 6.9 min.", "r²SCAN single point, 13 runs (16 atoms, spin-polarised, light settings): from 30 s to 2.2 min (both of those: 144 k-points) on 16 vCPUs (AMD EPYC), summing to 17 min.", "r²SCAN relaxation, 2 runs (8 atoms, spin-polarised): 15 s (392 k-points, 6 steps) and 15 s (288 k-points, 8 steps) on 16 vCPUs (AMD EPYC).", "r²SCAN single point, 21 runs: from 8 s (8 atoms, 288 k-points, light settings) to 34 s (8 atoms, 864 k-points, spin-polarised) on 4 vCPUs (AMD EPYC), summing to 6.9 min.", "r²SCAN single point with band energies (8 atoms, 864 k-points, bands at 207 k-points, spin-polarised): 15 s on 16 vCPUs (AMD EPYC).", "r²SCAN single point with density of states (8 atoms, 200 k-points, 1,600-point k-mesh for the density of states, spin-polarised): 12 s on 16 vCPUs (AMD EPYC).", "r²SCAN+SOC single point with density of states (8 atoms, 200 k-points, 1,600-point k-mesh for the density of states): 28 s on 16 vCPUs (AMD EPYC).", "Together these used 5.8 vCPU-hours."]}}